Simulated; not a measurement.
{"material": "ErGa₂ on AlGaAs₂(001)", "family": "metallic compounds on III–V and II–VI semiconductors", "design": {"semiconductor": "AlGaAs2", "face": "(001)", "contact": "ErGa2"}, "name": "ErGa₂ on AlGaAs₂(001)", "semiconductor": "AlGaAs2", "semiconductor_face": "(001)", "contact": "ErGa2", "contact_structure": "relaxed from COD 1525485", "contact_space_group": "P6/mmm", "spin": "none, so any magnetic order is left out", "terminating_element": null, "segregated_element": null, "method": "Periodic cells of alternating semiconductor and contact, each with two interfaces and its own orientation of the contact, which takes the strain. The learned potential PET-MAD chose each cell's endings and arrangement. Our DFT code then relaxed all but the semiconductor's middle in r²SCAN (PAW, 480 eV). A barrier joins r²SCAN's Fermi level to the bulk's HSE06 band edges through the electrostatic potential in that middle, with spin–orbit coupling in the valence edge. It and the interface energy are means of the cell's two interfaces. The interface energy is against the bulk semiconductor and the strained contact, whose strain energy is the learned potential's, at the chemical potentials given, which are in the middle of any range that is left free, and against the pure element for any added atoms. That with no reservoir has each cell at the potentials that favour it least, of those that the two crystals allow with the difference between the two mixed elements held as given. A relaxation has settled once its forces are under 0.12 eV/Å and the next step promises under 0.03 eV, or once they are under 0.35 eV/Å and two steps have gained under 0.03 eV.", "check_against_measurements": {"summary": "This method failed its comparison with measurements on such contacts. Against 47 published barriers of cleanly laid contacts on III–V crystals, nearly all pure metals and two on an antimony-covered face, it was 0.30 eV off (root mean square), and 0.19 eV too low on average. The difference between two contacts on one crystal was 0.22 eV off, which is worse than the 0.17 eV of predicting none, though the difference between two semiconductors under one metal did beat that. These compounds, the ordered alloys and interface energies are unchecked. So these values are this method's, and aren't known to be a real contact's.", "properties": {}}, "known_limit": "Where our DFT code holds a lanthanide's 4f shell in the core, it uses pslibrary's PAW files with an added f projector. That projector was set by agreement with VASP, so a repeat in VASP isn't wholly independent.", "notes": ["arsenic's chemical potential is against its layers as r²SCAN relaxed them, which lie much further apart than in grey arsenic", "the 4f electrons of Er are held in the core, as for a trivalent atom", "every interface is clean and at 0 K; the search lets the outer 3 to 4 Å of each crystal mix, which for a reactive metal can take up most or all of the contact, as that may be only 11 Å thick", "the search is short and can miss the lowest arrangement, and the barriers have no image lowering or band bending", "the k-mesh is shifted to leave out the zone's centre, so states at a band's very edge aren't sampled; a negative barrier means that the Fermi level lies in the band, and its size is rough", "VASP supplied the band edges' small steps from the k-mesh to the true extrema, and the spin–orbit shift", "the learned potential was given Y in place of Er", "the two mixed elements' chemical potentials differ as the energies of formation of AlAs and GaAs do, or as nearly as the contact allows", "AlGaAs₂ is an ordered crystal, which stands for the alloy with equal parts", "a parent compound's calculated gap is 0.2 to 0.4 eV too narrow, so this crystal's is probably narrower than the real alloy's"], "caution": "Some of these results are doubtful; see the notes after them.", "electron_barrier_eV": 0.7, "hole_barrier_eV": 1.04, "hse06_band_gap_eV": 1.74, "interface_energy_J_per_m2": 0.19, "interface_energy_with_no_reservoir_J_per_m2": 1.0, "values_are": "means over the cells", "cells_without_a_result": 0, "barrier_standard_error_eV": 0.21, "barrier_standard_error_is": "from these cells' scatter", "chemical_potentials_against_the_elements_eV": {"Al": -0.79, "Ga": -0.45, "As": -0.45, "Er": -1.3}, "cells": [{"contact_face": "(10-10)", "contact_strains_percent": [-0.9, -3.3], "area_angstrom2": 64.5, "formula": "Al16As36Er18Ga40", "electron_barrier_eV": 0.57, "hole_barrier_eV": 1.17, "interface_energy_J_per_m2": 0.01, "rough_electron_barriers_at_the_semiconductors_upper_and_lower_faces_from_the_field_in_its_middle_eV": [1.15, -0.01], "k_mesh": [4, 4, 1], "largest_force_eV_per_angstrom": 0.091, "relaxation_settled": true, "thickest_mixed_layer_angstrom": 2.1, "contact_atoms": 42, "contact_atoms_over_3.6_angstrom_from_the_semiconductors": 24, "structure_from_the_learned_potential": {"lattice_angstrom": [[8.029, 0.0, 0.0], [0.0, 8.029, 0.0], [-0.041, -4.022, 37.01]], "species": ["Ga", "Ga", "Ga", "Ga", "Ga", "Ga", "Ga", "Ga", "Er", "Er", "Er", "Er", "As", "As", "As", "As", "Al", "Al", "Al", "Al", "As", "As", "As", "As", "Ga", "Ga", "Ga", "Ga", "As", "As", "As", "As", "Al", "Al", "Al", "Al", "As", "As", "As", "As", "Ga", "Ga", "Ga", "Ga", "As", "As", "As", "As", "Al", "Al", "Al", "Al", "As", "As", "As", "As", "Ga", "Ga", "Ga", "Ga", "As", "As", "As", "As", "Al", "Al", "Al", "Al", "As", "As", "As", "As", "Er", "Er", "Ga", "Ga", "Ga", "Ga", "As", "As", "As", "As", "Er", "Er", "Er", "Er", "Ga", "Ga", "Ga", "Ga", "Ga", "Ga", "Ga", "Ga", "Er", "Er", "Er", "Er", "Ga", "Ga", "Ga", "Ga", "Ga", "Ga", "Ga", "Ga", "Er", "Er", "Er", "Er"], "cartesian_positions_angstrom": [[6.023, 1.996, -15.208], [6.023, 6.014, -15.208], [2.009, 6.01, -15.208], [2.008, 1.999, -15.208], [6.026, 4.005, -13.969], [2.011, 4.005, -13.964], [6.029, 8.02, -13.964], [2.014, 8.02, -13.969], [0.004, 2.002, -12.826], [0.004, 6.016, -12.826], [4.019, 6.016, -12.826], [4.019, 2.001, -12.826], [2.018, 8.034, -11.448], [2.02, 4.02, -11.446], [6.035, 4.02, -11.448], [6.032, 8.034, -11.446], [2.014, 6.029, -9.935], [6.028, 6.027, -9.936], [2.014, 2.012, -9.935], [6.028, 2.015, -9.936], [4.021, 2.012, -8.548], [4.021, 6.027, -8.548], [0.006, 6.027, -8.548], [0.006, 2.012, -8.548], [4.017, 8.034, -7.085], [4.016, 4.02, -7.086], [0.002, 4.02, -7.085], [0.002, 8.034, -7.085], [6.024, 0.0, -5.689], [6.024, 4.015, -5.69], [2.01, 0.0, -5.689], [2.01, 4.015, -5.689], [6.022, 6.022, -4.256], [6.022, 2.007, -4.256], [2.007, 6.022, -4.256], [2.007, 2.007, -4.256], [0.0, 6.022, -2.844], [0.0, 2.007, -2.844], [4.015, 6.022, -2.844], [4.015, 2.007, -2.844], [0.0, 0.0, -1.422], [0.0, 4.015, -1.422], [4.015, 0.0, -1.422], [4.015, 4.015, -1.422], [6.022, 0.0, 0.0], [6.022, 4.015, 0.0], [2.007, 0.0, 0.0], [2.007, 4.015, 0.0], [6.022, 6.022, 1.411], [6.022, 2.007, 1.411], [2.007, 6.022, 1.411], [2.007, 2.007, 1.411], [0.0, 6.022, 2.822], [0.0, 2.007, 2.822], [4.015, 6.022, 2.822], [4.015, 2.007, 2.822], [0.0, 0.0, 4.245], [0.0, 4.015, 4.245], [4.015, 0.0, 4.245], [4.015, 4.015, 4.245], [6.022, -0.005, 5.709], [6.022, 4.009, 5.646], [2.008, -0.006, 5.646], [2.008, 4.009, 5.709], [6.019, 5.959, 7.082], [2.004, 1.944, 7.082], [6.019, 2.059, 7.084], [2.004, 6.073, 7.084], [4.011, 6.013, 8.568], [8.026, 6.009, 8.566], [4.011, 1.994, 8.566], [8.026, 1.998, 8.568], [1.994, 4.003, 9.842], [6.008, 8.018, 9.842], [7.221, 4.004, 10.121], [3.206, 8.019, 10.121], [0.781, 8.015, 10.107], [4.796, 4.0, 10.107], [5.998, 6.006, 12.048], [5.998, 1.992, 12.048], [1.983, 1.991, 12.048], [1.983, 6.007, 12.048], [8.037, 8.014, 13.068], [4.023, 4.0, 13.068], [4.002, 8.013, 13.084], [8.016, 3.998, 13.084], [6.096, 1.958, 14.462], [2.083, 5.972, 14.462], [6.097, 6.038, 14.462], [2.084, 2.023, 14.462], [1.901, 8.012, 15.666], [5.917, 3.998, 15.666], [1.886, 3.997, 15.74], [5.902, 8.012, 15.741], [7.993, 1.984, 16.916], [7.993, 6.01, 16.917], [3.979, 1.995, 16.917], [3.979, 5.999, 16.916], [2.008, 8.014, 18.095], [2.006, 3.999, 18.148], [6.02, 8.014, 18.148], [6.022, 3.999, 18.095], [1.947, 1.979, 19.377], [1.947, 6.02, 19.377], [5.962, 2.005, 19.377], [5.962, 5.994, 19.377], [7.992, 3.997, 20.63], [7.988, 8.012, 20.63], [3.974, 3.997, 20.63], [3.976, 8.012, 20.63]]}, "structure_relaxed_in_r2scan": {"lattice_angstrom": [[8.029, 0.0, 0.0], [0.0, 8.029, 0.0], [-0.048, -4.025, 36.859]], "species": ["Ga", "Ga", "Ga", "Ga", "Ga", "Ga", "Ga", "Ga", "Er", "Er", "Er", "Er", "As", "As", "As", "As", "Al", "Al", "Al", "Al", "As", "As", "As", "As", "Ga", "Ga", "Ga", "Ga", "As", "As", "As", "As", "Al", "Al", "Al", "Al", "As", "As", "As", "As", "Ga", "Ga", "Ga", "Ga", "As", "As", "As", "As", "Al", "Al", "Al", "Al", "As", "As", "As", "As", "Ga", "Ga", "Ga", "Ga", "As", "As", "As", "As", "Al", "Al", "Al", "Al", "As", "As", "As", "As", "Er", "Er", "Ga", "Ga", "Ga", "Ga", "As", "As", "As", "As", "Er", "Er", "Er", "Er", "Ga", "Ga", "Ga", "Ga", "Ga", "Ga", "Ga", "Ga", "Er", "Er", "Er", "Er", "Ga", "Ga", "Ga", "Ga", "Ga", "Ga", "Ga", "Ga", "Er", "Er", "Er", "Er"], "cartesian_positions_angstrom": [[6.03, 2.001, -15.155], [6.03, 6.016, -15.154], [2.015, 6.016, -15.155], [2.015, 2.001, -15.154], [6.028, 4.008, -13.938], [2.013, 4.008, -13.939], [6.034, 8.023, -13.939], [2.019, 8.023, -13.938], [0.006, 2.002, -12.846], [0.006, 6.016, -12.846], [4.02, 6.016, -12.846], [4.02, 2.001, -12.846], [2.005, 8.028, -11.464], [2.01, 4.013, -11.464], [6.025, 4.013, -11.464], [6.019, 8.028, -11.465], [2.009, 6.022, -9.979], [6.024, 6.02, -9.979], [2.009, 2.006, -9.979], [6.024, 2.008, -9.979], [4.016, 2.008, -8.553], [4.016, 6.022, -8.553], [0.001, 6.022, -8.552], [0.001, 2.007, -8.552], [4.015, 8.03, -7.105], [4.015, 4.015, -7.105], [-0.0, 4.015, -7.105], [0.001, 8.03, -7.105], [6.022, 0.0, -5.689], [6.022, 4.015, -5.688], [2.008, 0.0, -5.688], [2.007, 4.015, -5.689], [6.022, 6.022, -4.256], [6.022, 2.007, -4.256], [2.007, 6.022, -4.256], [2.007, 2.007, -4.256], [0.0, 6.022, -2.844], [0.0, 2.007, -2.844], [4.015, 6.022, -2.844], [4.015, 2.007, -2.844], [0.0, 0.0, -1.422], [0.0, 4.015, -1.422], [4.015, 0.0, -1.422], [4.015, 4.015, -1.422], [6.022, 0.0, 0.0], [6.022, 4.015, 0.0], [2.007, 0.0, 0.0], [2.007, 4.015, 0.0], [6.022, 6.022, 1.411], [6.022, 2.007, 1.411], [2.007, 6.022, 1.411], [2.007, 2.007, 1.411], [0.0, 6.022, 2.822], [0.0, 2.007, 2.822], [4.015, 6.022, 2.822], [4.015, 2.007, 2.822], [0.0, 0.0, 4.245], [0.0, 4.015, 4.245], [4.015, 0.0, 4.245], [4.015, 4.015, 4.245], [6.022, -0.004, 5.686], [6.022, 4.01, 5.64], [2.007, -0.004, 5.64], [2.007, 4.011, 5.686], [6.021, 5.971, 7.103], [2.006, 1.956, 7.103], [6.021, 2.049, 7.104], [2.006, 6.063, 7.104], [4.014, 6.014, 8.568], [8.028, 6.012, 8.568], [4.013, 1.997, 8.568], [8.028, 1.999, 8.568], [2.0, 4.004, 9.953], [6.015, 8.018, 9.953], [7.231, 4.004, 10.13], [3.216, 8.019, 10.13], [0.786, 8.018, 10.115], [4.801, 4.004, 10.115], [5.998, 6.021, 12.083], [5.998, 1.983, 12.083], [1.983, 2.007, 12.083], [1.983, 5.998, 12.083], [8.046, 8.016, 13.094], [4.031, 4.002, 13.094], [3.996, 8.017, 13.102], [8.011, 4.002, 13.102], [6.092, 1.964, 14.47], [2.079, 5.978, 14.47], [6.092, 6.038, 14.47], [2.079, 2.023, 14.47], [1.903, 8.015, 15.632], [5.919, 4.001, 15.632], [1.875, 4.0, 15.701], [5.892, 8.015, 15.701], [7.99, 1.986, 16.927], [7.99, 6.013, 16.927], [3.975, 1.998, 16.927], [3.976, 6.0, 16.927], [2.006, 8.014, 18.048], [2.006, 4.0, 18.096], [6.02, 8.014, 18.096], [6.02, 3.999, 18.048], [1.941, 1.979, 19.318], [1.941, 6.02, 19.318], [5.956, 2.005, 19.318], [5.956, 5.994, 19.318], [7.989, 3.999, 20.542], [7.984, 8.014, 20.541], [3.97, 3.999, 20.541], [3.973, 8.014, 20.542]]}}, {"contact_face": "(10-12)", "contact_strains_percent": [-2.7, -3.3], "area_angstrom2": 64.5, "formula": "Al16As36Er17Ga39", "electron_barrier_eV": 0.42, "hole_barrier_eV": 1.32, "interface_energy_J_per_m2": 0.24, "rough_electron_barriers_at_the_semiconductors_upper_and_lower_faces_from_the_field_in_its_middle_eV": [0.51, 0.32], "k_mesh": [4, 4, 1], "largest_force_eV_per_angstrom": 0.028, "relaxation_settled": true, "thickest_mixed_layer_angstrom": 0.4, "contact_atoms": 40, "contact_atoms_over_3.6_angstrom_from_the_semiconductors": 25, "structure_from_the_learned_potential": {"lattice_angstrom": [[8.029, 0.0, 0.0], [0.0, 8.029, 0.0], [2.881, -0.004, 36.919]], "species": ["Ga", "Ga", "Ga", "Ga", "Er", "Er", "Ga", "Ga", "Ga", "Er", "Er", "Er", "As", "As", "As", "As", "Al", "Al", "Al", "Al", "As", "As", "As", "As", "Ga", "Ga", "Ga", "Ga", "As", "As", "As", "As", "Al", "Al", "Al", "Al", "As", "As", "As", "As", "Ga", "Ga", "Ga", "Ga", "As", "As", "As", "As", "Al", "Al", "Al", "Al", "As", "As", "As", "As", "Ga", "Ga", "Ga", "Ga", "As", "As", "As", "As", "Al", "Al", "Al", "Al", "As", "As", "As", "As", "Ga", "Ga", "Ga", "Ga", "Er", "Er", "As", "As", "As", "As", "Er", "Er", "Ga", "Ga", "Ga", "Ga", "Er", "Er", "Ga", "Ga", "Ga", "Ga", "Er", "Er", "Ga", "Ga", "Ga", "Ga", "Er", "Er", "Ga", "Ga", "Ga", "Ga", "Er", "Er"], "cartesian_positions_angstrom": [[0.562, 1.999, -15.876], [0.567, 6.016, -15.88], [7.626, 4.008, -14.964], [7.622, -0.006, -14.96], [2.528, 3.983, -14.517], [2.526, 0.022, -14.514], [5.418, 3.818, -13.927], [5.416, 0.182, -13.915], [4.248, 6.013, -13.601], [7.928, 6.019, -12.706], [7.989, 2.007, -12.707], [4.068, 2.01, -11.987], [1.94, 3.98, -11.558], [1.942, 0.049, -11.559], [6.159, 3.989, -11.359], [6.162, 0.041, -11.356], [2.031, 6.03, -10.081], [1.812, 2.014, -9.946], [6.003, 6.028, -9.914], [6.183, 2.016, -9.79], [3.977, 2.01, -8.629], [0.038, 6.027, -8.571], [3.975, 6.025, -8.581], [0.035, 2.014, -8.326], [4.004, 4.018, -7.145], [4.004, 8.033, -7.144], [0.014, 4.098, -7.032], [0.013, 7.958, -7.032], [6.0, -0.006, -5.693], [6.0, 4.022, -5.693], [2.034, -0.006, -5.674], [2.035, 4.022, -5.674], [6.022, 6.022, -4.256], [6.022, 2.007, -4.256], [2.007, 6.022, -4.256], [2.007, 2.007, -4.256], [0.0, 6.022, -2.844], [0.0, 2.007, -2.844], [4.015, 6.022, -2.844], [4.015, 2.007, -2.844], [0.0, 0.0, -1.422], [0.0, 4.015, -1.422], [4.015, 0.0, -1.422], [4.015, 4.015, -1.422], [6.022, 0.0, 0.0], [6.022, 4.015, 0.0], [2.007, 0.0, 0.0], [2.007, 4.015, 0.0], [6.022, 6.022, 1.411], [6.022, 2.007, 1.411], [2.007, 6.022, 1.411], [2.007, 2.007, 1.411], [0.0, 6.022, 2.822], [0.0, 2.007, 2.822], [4.015, 6.022, 2.822], [4.015, 2.007, 2.822], [0.0, 0.0, 4.245], [0.0, 4.015, 4.245], [4.015, 0.0, 4.245], [4.015, 4.015, 4.245], [6.0, -0.006, 5.685], [6.0, 4.009, 5.685], [2.035, -0.004, 5.692], [2.035, 4.01, 5.692], [5.878, 2.002, 7.075], [5.877, 6.016, 7.074], [2.052, 2.003, 7.095], [2.052, 6.018, 7.094], [7.964, 6.014, 8.355], [7.965, 1.999, 8.357], [4.0, 2.0, 8.682], [3.999, 6.014, 8.681], [0.234, 8.02, 9.729], [0.234, 4.008, 9.729], [4.273, 4.008, 10.129], [4.273, 8.022, 10.129], [0.67, 6.014, 11.744], [0.675, 2.0, 11.736], [6.349, 4.009, 11.61], [6.349, 8.024, 11.61], [2.796, 4.006, 12.14], [2.796, 8.019, 12.14], [4.734, 6.013, 13.152], [4.734, 1.999, 13.151], [0.039, 6.01, 14.585], [0.039, 1.996, 14.574], [6.807, 8.017, 14.47], [6.807, 4.004, 14.47], [1.913, 4.004, 14.844], [1.913, 8.016, 14.844], [4.754, 4.004, 15.676], [4.753, 8.015, 15.676], [3.645, 1.995, 16.312], [3.649, 6.01, 16.333], [6.487, 6.009, 17.104], [6.485, 1.994, 17.092], [1.37, 1.995, 17.096], [1.372, 6.009, 17.12], [0.652, 3.992, 18.251], [0.652, 8.026, 18.25], [3.55, 8.017, 18.693], [3.55, 4.003, 18.693], [6.55, 4.008, 19.317], [6.55, 8.016, 19.317], [5.688, 6.012, 20.238], [5.624, 1.997, 20.125], [0.559, 1.995, 20.586], [0.612, 6.01, 20.546]]}, "structure_relaxed_in_r2scan": {"lattice_angstrom": [[8.029, 0.0, 0.0], [0.0, 8.029, 0.0], [2.84, -0.012, 36.722]], "species": ["Ga", "Ga", "Ga", "Ga", "Er", "Er", "Ga", "Ga", "Ga", "Er", "Er", "Er", "As", "As", "As", "As", "Al", "Al", "Al", "Al", "As", "As", "As", "As", "Ga", "Ga", "Ga", "Ga", "As", "As", "As", "As", "Al", "Al", "Al", "Al", "As", "As", "As", "As", "Ga", "Ga", "Ga", "Ga", "As", "As", "As", "As", "Al", "Al", "Al", "Al", "As", "As", "As", "As", "Ga", "Ga", "Ga", "Ga", "As", "As", "As", "As", "Al", "Al", "Al", "Al", "As", "As", "As", "As", "Ga", "Ga", "Ga", "Ga", "Er", "Er", "As", "As", "As", "As", "Er", "Er", "Ga", "Ga", "Ga", "Ga", "Er", "Er", "Ga", "Ga", "Ga", "Ga", "Er", "Er", "Ga", "Ga", "Ga", "Ga", "Er", "Er", "Ga", "Ga", "Ga", "Ga", "Er", "Er"], "cartesian_positions_angstrom": [[0.563, 2.008, -15.756], [0.584, 6.022, -15.792], [7.614, 4.026, -14.895], [7.615, -0.011, -14.894], [2.488, 3.933, -14.492], [2.488, 0.082, -14.492], [5.372, 3.872, -13.866], [5.372, 0.143, -13.866], [4.125, 6.022, -13.652], [8.049, 6.022, -12.691], [8.055, 2.008, -12.696], [4.088, 2.008, -12.06], [1.981, 3.96, -11.549], [1.981, 0.056, -11.549], [6.2, 3.979, -11.377], [6.201, 0.038, -11.377], [2.032, 6.023, -10.078], [1.831, 2.008, -9.949], [6.014, 6.023, -9.953], [6.159, 2.009, -9.827], [3.979, 2.008, -8.622], [0.031, 6.023, -8.564], [3.99, 6.023, -8.586], [0.02, 2.008, -8.351], [4.005, 4.015, -7.16], [4.005, 8.03, -7.16], [0.007, 4.082, -7.051], [0.007, 7.964, -7.051], [5.996, -0.006, -5.687], [5.996, 4.021, -5.687], [2.032, -0.006, -5.674], [2.032, 4.02, -5.674], [6.022, 6.022, -4.256], [6.022, 2.007, -4.256], [2.007, 6.022, -4.256], [2.007, 2.007, -4.256], [0.0, 6.022, -2.844], [0.0, 2.007, -2.844], [4.015, 6.022, -2.844], [4.015, 2.007, -2.844], [0.0, 0.0, -1.422], [0.0, 4.015, -1.422], [4.015, 0.0, -1.422], [4.015, 4.015, -1.422], [6.022, 0.0, 0.0], [6.022, 4.015, 0.0], [2.007, 0.0, 0.0], [2.007, 4.015, 0.0], [6.022, 6.022, 1.411], [6.022, 2.007, 1.411], [2.007, 6.022, 1.411], [2.007, 2.007, 1.411], [0.0, 6.022, 2.822], [0.0, 2.007, 2.822], [4.015, 6.022, 2.822], [4.015, 2.007, 2.822], [0.0, 0.0, 4.245], [0.0, 4.015, 4.245], [4.015, 0.0, 4.245], [4.015, 4.015, 4.245], [5.99, -0.001, 5.667], [5.99, 4.011, 5.667], [2.03, -0.002, 5.68], [2.03, 4.011, 5.68], [5.9, 2.005, 7.087], [5.895, 6.019, 7.08], [2.037, 2.004, 7.112], [2.037, 6.019, 7.109], [7.961, 6.016, 8.357], [7.966, 2.002, 8.371], [3.993, 2.002, 8.672], [3.992, 6.017, 8.67], [0.329, 8.015, 9.735], [0.329, 4.017, 9.735], [4.318, 4.01, 10.153], [4.318, 8.022, 10.153], [0.705, 6.014, 11.783], [0.725, 2.0, 11.754], [6.377, 4.007, 11.604], [6.377, 8.022, 11.604], [2.852, 4.008, 12.197], [2.852, 8.019, 12.197], [4.795, 6.013, 13.163], [4.8, 1.998, 13.163], [0.103, 6.011, 14.601], [0.096, 1.997, 14.561], [6.854, 8.012, 14.509], [6.854, 4.011, 14.509], [1.944, 4.002, 14.85], [1.944, 8.021, 14.85], [4.805, 4.006, 15.688], [4.805, 8.016, 15.688], [3.676, 1.997, 16.279], [3.671, 6.011, 16.297], [6.526, 6.011, 17.063], [6.539, 1.996, 17.023], [1.428, 1.996, 17.119], [1.426, 6.011, 17.17], [0.727, 3.979, 18.297], [0.727, 8.043, 18.296], [3.596, 7.999, 18.602], [3.596, 4.022, 18.602], [6.574, 3.996, 19.266], [6.574, 8.025, 19.266], [5.644, 6.011, 20.109], [5.52, 1.996, 19.92], [0.463, 1.996, 20.569], [0.563, 6.011, 20.473]]}}, {"contact_face": "(10-10)", "contact_strains_percent": [-0.9, -3.3], "area_angstrom2": 80.6, "formula": "Al20As46Er20Ga50", "electron_barrier_eV": 1.1, "hole_barrier_eV": 0.64, "interface_energy_J_per_m2": 0.3, "rough_electron_barriers_at_the_semiconductors_upper_and_lower_faces_from_the_field_in_its_middle_eV": [1.05, 1.16], "k_mesh": [4, 4, 1], "largest_force_eV_per_angstrom": 0.056, "relaxation_settled": true, "thickest_mixed_layer_angstrom": 0.0, "contact_atoms": 50, "contact_atoms_over_3.6_angstrom_from_the_semiconductors": 32, "structure_from_the_learned_potential": {"lattice_angstrom": [[4.015, 8.029, 0.0], [-8.029, 4.015, 0.0], [0.684, -2.664, 37.659]], "species": ["Ga", "Ga", "Ga", "Ga", "Ga", "Ga", "Ga", "Ga", "Ga", "Ga", "Er", "Er", "Er", "Er", "Er", "As", "As", "As", "As", "As", "As", "Al", "Al", "Al", "Al", "Al", "As", "As", "As", "As", "As", "Ga", "Ga", "Ga", "Ga", "Ga", "As", "As", "As", "As", "As", "Al", "Al", "Al", "Al", "Al", "As", "As", "As", "As", "As", "Ga", "Ga", "Ga", "Ga", "Ga", "As", "As", "As", "As", "As", "Al", "Al", "Al", "Al", "Al", "As", "As", "As", "As", "As", "Ga", "Ga", "Ga", "Ga", "Ga", "As", "As", "As", "As", "As", "Al", "Al", "Al", "Al", "Al", "As", "As", "As", "As", "As", "Ga", "Ga", "Ga", "Ga", "Ga", "As", "As", "As", "As", "As", "Er", "Er", "Er", "Er", "Er", "Ga", "Ga", "Ga", "Ga", "Ga", "Ga", "Ga", "Ga", "Ga", "Ga", "Er", "Er", "Er", "Er", "Er", "Ga", "Ga", "Ga", "Ga", "Ga", "Ga", "Ga", "Ga", "Ga", "Ga", "Er", "Er", "Er", "Er", "Er"], "cartesian_positions_angstrom": [[-4.306, 9.53, -16.176], [-1.907, 6.179, -16.136], [0.476, 3.053, -16.138], [1.368, 8.715, -16.072], [-5.103, 3.86, -16.047], [-2.965, 7.937, -14.952], [2.62, 7.126, -14.737], [-6.345, 5.476, -14.728], [-0.691, 4.694, -14.723], [-3.862, 2.26, -14.661], [2.107, 4.304, -13.919], [-0.176, 7.512, -13.644], [-2.713, 10.645, -13.606], [-3.539, 4.968, -13.47], [-1.056, 1.934, -13.451], [-3.568, 7.79, -12.546], [1.921, 8.082, -11.511], [-5.598, 4.078, -11.453], [1.003, 3.994, -11.327], [-1.564, 3.983, -11.231], [-1.552, 8.078, -11.223], [1.861, 6.082, -10.063], [-6.169, 5.998, -10.033], [-1.888, 10.197, -9.934], [-1.998, 1.921, -9.878], [-1.93, 6.024, -9.816], [-4.047, 10.023, -8.686], [-4.08, 6.076, -8.623], [-3.985, 2.032, -8.449], [-0.008, 1.917, -8.459], [0.04, 6.066, -8.404], [-4.013, 8.058, -7.173], [-4.019, 4.085, -7.115], [-4.027, 11.956, -7.108], [0.022, 3.977, -7.081], [-0.002, 8.069, -7.012], [-6.026, 4.004, -5.678], [2.039, 4.014, -5.678], [2.026, 8.02, -5.642], [-2.007, 4.026, -5.677], [-2.045, 8.04, -5.667], [-2.007, 10.037, -4.256], [-6.022, 6.022, -4.256], [2.007, 6.022, -4.256], [-2.007, 2.007, -4.256], [-2.007, 6.022, -4.256], [0.0, 10.037, -2.844], [-4.015, 6.022, -2.844], [-4.015, 10.037, -2.844], [0.0, 2.007, -2.844], [0.0, 6.022, -2.844], [-4.015, 4.015, -1.422], [-4.015, 8.029, -1.422], [0.0, 0.0, -1.422], [0.0, 4.015, -1.422], [0.0, 8.029, -1.422], [-6.022, 4.015, 0.0], [2.007, 4.015, 0.0], [2.007, 8.029, 0.0], [-2.007, 4.015, 0.0], [-2.007, 8.029, 0.0], [-2.007, 10.037, 1.411], [-6.022, 6.022, 1.411], [2.007, 6.022, 1.411], [-2.007, 2.007, 1.411], [-2.007, 6.022, 1.411], [0.0, 10.037, 2.822], [-4.015, 6.022, 2.822], [-4.015, 10.037, 2.822], [0.0, 2.007, 2.822], [0.0, 6.022, 2.822], [-4.015, 4.015, 4.245], [-4.015, 8.029, 4.245], [0.0, 0.0, 4.245], [0.0, 4.015, 4.245], [0.0, 8.029, 4.245], [-6.036, 3.926, 5.661], [2.004, 4.025, 5.677], [2.011, 8.013, 5.676], [-1.993, 4.095, 5.662], [-2.006, 8.025, 5.695], [-6.017, 5.953, 6.972], [-2.014, 2.067, 6.974], [-2.052, 9.983, 7.162], [-1.963, 6.067, 7.162], [2.007, 6.02, 7.143], [-0.001, 2.0, 8.355], [-4.061, 5.961, 8.415], [-3.969, 2.041, 8.419], [-4.057, 9.97, 8.691], [0.041, 6.074, 8.691], [0.566, 3.909, 9.803], [3.452, 8.121, 9.805], [-4.859, 7.827, 9.809], [0.846, 8.208, 9.825], [-4.014, 4.002, 9.97], [-1.231, 3.543, 11.682], [-6.799, 4.46, 11.685], [-3.544, 6.789, 11.777], [-0.47, 9.26, 11.782], [2.01, 6.02, 11.934], [-0.794, 6.392, 12.718], [-3.233, 9.65, 12.748], [-6.371, 7.211, 12.758], [2.358, 8.827, 12.78], [-4.014, 4.006, 12.818], [-1.055, 3.684, 14.122], [-6.965, 4.329, 14.13], [-3.569, 6.912, 14.188], [-0.493, 9.089, 14.19], [1.945, 5.97, 14.281], [-5.567, 2.84, 15.357], [-2.427, 5.189, 15.349], [0.004, 2.004, 15.409], [-4.798, 8.436, 15.484], [0.85, 7.661, 15.486], [-4.411, 11.239, 16.637], [-2.81, 2.412, 16.599], [-5.218, 5.613, 16.604], [0.41, 4.81, 16.664], [-1.997, 8.023, 16.65], [0.793, 7.63, 17.884], [-5.626, 2.795, 17.806], [-0.012, 2.005, 17.83], [-2.404, 5.203, 17.784], [-4.81, 8.42, 17.881], [2.032, 6.033, 19.136], [-0.394, 9.256, 19.142], [-6.828, 4.415, 19.082], [-1.214, 3.622, 19.096], [-3.565, 6.808, 19.078], [-3.189, 9.64, 20.328], [-1.617, 0.798, 20.346], [-4.044, 4.014, 20.329], [-6.42, 7.225, 20.335], [-0.758, 6.419, 20.356]]}, "structure_relaxed_in_r2scan": {"lattice_angstrom": [[4.015, 8.029, 0.0], [-8.029, 4.015, 0.0], [0.691, -2.664, 37.495]], "species": ["Ga", "Ga", "Ga", "Ga", "Ga", "Ga", "Ga", "Ga", "Ga", "Ga", "Er", "Er", "Er", "Er", "Er", "As", "As", "As", "As", "As", "As", "Al", "Al", "Al", "Al", "Al", "As", "As", "As", "As", "As", "Ga", "Ga", "Ga", "Ga", "Ga", "As", "As", "As", "As", "As", "Al", "Al", "Al", "Al", "Al", "As", "As", "As", "As", "As", "Ga", "Ga", "Ga", "Ga", "Ga", "As", "As", "As", "As", "As", "Al", "Al", "Al", "Al", "Al", "As", "As", "As", "As", "As", "Ga", "Ga", "Ga", "Ga", "Ga", "As", "As", "As", "As", "As", "Al", "Al", "Al", "Al", "Al", "As", "As", "As", "As", "As", "Ga", "Ga", "Ga", "Ga", "Ga", "As", "As", "As", "As", "As", "Er", "Er", "Er", "Er", "Er", "Ga", "Ga", "Ga", "Ga", "Ga", "Ga", "Ga", "Ga", "Ga", "Ga", "Er", "Er", "Er", "Er", "Er", "Ga", "Ga", "Ga", "Ga", "Ga", "Ga", "Ga", "Ga", "Ga", "Ga", "Er", "Er", "Er", "Er", "Er"], "cartesian_positions_angstrom": [[-4.289, 9.522, -16.103], [-1.902, 6.192, -16.072], [0.464, 3.048, -16.067], [1.377, 8.719, -15.995], [-5.114, 3.867, -15.979], [-2.941, 7.948, -14.887], [2.604, 7.092, -14.684], [-6.362, 5.477, -14.651], [-0.694, 4.706, -14.67], [-3.902, 2.248, -14.62], [2.101, 4.272, -13.894], [-0.162, 7.516, -13.607], [-2.719, 10.649, -13.556], [-3.544, 4.964, -13.462], [-1.084, 1.934, -13.474], [-3.579, 7.786, -12.516], [2.025, 8.075, -11.547], [-5.558, 4.088, -11.455], [0.992, 3.995, -11.326], [-1.567, 3.985, -11.238], [-1.556, 8.07, -11.206], [1.862, 6.094, -10.074], [-6.17, 5.995, -10.038], [-1.897, 10.203, -9.947], [-1.996, 1.912, -9.902], [-1.94, 6.026, -9.819], [-4.051, 10.03, -8.688], [-4.085, 6.074, -8.62], [-3.986, 2.029, -8.461], [-0.014, 1.921, -8.462], [0.04, 6.069, -8.414], [-4.013, 8.06, -7.175], [-4.02, 4.077, -7.119], [-4.032, 11.962, -7.109], [0.024, 3.983, -7.089], [-0.004, 8.07, -7.019], [-6.028, 4.004, -5.682], [2.037, 4.015, -5.683], [2.021, 8.022, -5.646], [-2.007, 4.027, -5.684], [-2.045, 8.04, -5.672], [-2.007, 10.037, -4.256], [-6.022, 6.022, -4.256], [2.007, 6.022, -4.256], [-2.007, 2.007, -4.256], [-2.007, 6.022, -4.256], [0.0, 10.037, -2.844], [-4.015, 6.022, -2.844], [-4.015, 10.037, -2.844], [0.0, 2.007, -2.844], [0.0, 6.022, -2.844], [-4.015, 4.015, -1.422], [-4.015, 8.029, -1.422], [0.0, 0.0, -1.422], [0.0, 4.015, -1.422], [0.0, 8.029, -1.422], [-6.022, 4.015, 0.0], [2.007, 4.015, 0.0], [2.007, 8.029, 0.0], [-2.007, 4.015, 0.0], [-2.007, 8.029, 0.0], [-2.007, 10.037, 1.411], [-6.022, 6.022, 1.411], [2.007, 6.022, 1.411], [-2.007, 2.007, 1.411], [-2.007, 6.022, 1.411], [0.0, 10.037, 2.822], [-4.015, 6.022, 2.822], [-4.015, 10.037, 2.822], [0.0, 2.007, 2.822], [0.0, 6.022, 2.822], [-4.015, 4.015, 4.245], [-4.015, 8.029, 4.245], [0.0, 0.0, 4.245], [0.0, 4.015, 4.245], [0.0, 8.029, 4.245], [-6.036, 3.923, 5.656], [2.002, 4.023, 5.674], [2.012, 8.017, 5.673], [-1.992, 4.1, 5.658], [-2.007, 8.027, 5.691], [-6.024, 5.95, 6.978], [-2.003, 2.072, 6.98], [-2.05, 9.982, 7.168], [-1.963, 6.071, 7.167], [2.008, 6.02, 7.143], [0.002, 2.0, 8.379], [-4.066, 5.961, 8.418], [-3.96, 2.056, 8.42], [-4.06, 9.967, 8.692], [0.047, 6.085, 8.692], [0.566, 3.914, 9.834], [3.446, 8.12, 9.838], [-4.855, 7.827, 9.836], [0.837, 8.222, 9.844], [-4.015, 4.009, 9.978], [-1.231, 3.565, 11.68], [-6.809, 4.454, 11.713], [-3.538, 6.808, 11.791], [-0.478, 9.253, 11.799], [2.006, 6.02, 11.94], [-0.794, 6.394, 12.797], [-3.235, 9.655, 12.828], [-6.365, 7.215, 12.776], [2.344, 8.827, 12.791], [-4.02, 4.012, 12.816], [-1.064, 3.682, 14.111], [-6.96, 4.342, 14.148], [-3.559, 6.91, 14.198], [-0.516, 9.09, 14.203], [1.955, 5.984, 14.3], [-5.555, 2.854, 15.356], [-2.451, 5.165, 15.329], [-0.008, 2.015, 15.386], [-4.808, 8.424, 15.469], [0.872, 7.692, 15.468], [-4.411, 11.235, 16.661], [-2.804, 2.41, 16.62], [-5.226, 5.619, 16.611], [0.408, 4.823, 16.671], [-2.003, 8.025, 16.657], [0.785, 7.623, 17.844], [-5.642, 2.783, 17.761], [-0.013, 2.006, 17.772], [-2.405, 5.205, 17.724], [-4.814, 8.418, 17.842], [2.026, 6.027, 19.091], [-0.387, 9.263, 19.097], [-6.81, 4.43, 19.025], [-1.211, 3.629, 19.034], [-3.562, 6.805, 19.022], [-3.19, 9.641, 20.267], [-1.617, 0.798, 20.268], [-4.034, 4.025, 20.272], [-6.418, 7.213, 20.256], [-0.762, 6.419, 20.271]]}}], "notes_on_the_results": {"notes": ["at electron barriers under 0.18 eV the Fermi level is inside r²SCAN's own conduction band, whose electrons may hold the barrier up", "in 1 of its 3 cells the two crystals have mixed, so the interface isn't abrupt: the barrier there is that of the mixed layer found, and not of the contact's own crystal and face, and the interface energy includes the heat of that reaction, as far as this thin cell and short search let it go", "the search could add or remove atoms at the chemical potentials given, as if from a reservoir, and the interface energy includes what that gained; had the two crystals been their only source, with pure elements left over or the alloy's proportions shifted, the same cells would give 1.00 J/m², or less if those elements reacted in turn", "along (001) this ordered alloy is a stack of pure planes, and the search tried only three of each face's four endings, so which parent compound's layer meets the contact, and a surplus of up to a plane, may come from that limit or from only a slight preference"]}, "run_times": ["structure search with the learned potential PET-MAD, 3 runs (108 to 136 atoms): 451 to 770 s each on 16 vCPUs (AMD EPYC, Intel Xeon).", "r²SCAN relaxation in our DFT code, 3 runs (108 to 136 atoms): 135 to 233 s each on 16 vCPUs (AMD EPYC, Intel Xeon).", "r²SCAN single point in our DFT code (110 atoms): 624 s on 16 vCPUs (AMD EPYC).", "r²SCAN single point in our DFT code (108 atoms): 176 s on 16 vCPUs (AMD EPYC).", "r²SCAN single point in our DFT code (136 atoms): 455 s on 60 vCPUs (AMD EPYC)."]}